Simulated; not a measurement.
{"formula": "RhPt2Zn5", "space_group": "I4/mmm", "property": "plasma frequency and Fermi velocity", "method": {"name": "r²SCAN", "program": "The DFT code and BoltzTraP2 26.3.1", "known_error": "In our tests on 28 metals, its plasma frequencies missed the measured ones by 13% in the median and were mostly too high, most of all in the magnets Fe and FeSn, at 1.7 and 2.6 times the measured."}, "notes": ["BoltzTraP2 interpolated the bands from 161 irreducible k-points. The sums over the Fermi surface are at 300 K, without spin–orbit coupling. The plasma frequency is Drude's, unscreened. All electrons are taken to have one mean free path λ, which isn't calculated. Correlations that make electrons heavier are left out."], "structure": {"cell": {"a": 3.904, "c": 14.607}, "sites": [["Rh", "2a", 0, 0, 0], ["Pt", "4e", 0, 0, 0.2472], ["Zn", "2b", 0, 0, 0.5], ["Zn", "8g", 0, 0.5, 0.1259]], "relaxed_in": "r²SCAN", "starting_structure": "a calculated one from the Alexandria database"}, "values": {"plasma_frequency_eV": 5.79, "rms_fermi_velocity_1e5_m_per_s": 8.55, "resistivity_times_mean_free_path_1e-16_ohm_m2": 13.1, "lowest_plasma_frequency_eV": 5.59, "highest_plasma_frequency_eV": 5.89, "resistivity_times_mean_free_path_along_best_axis_1e-16_ohm_m2": 12.9, "resistivity_times_mean_free_path_along_worst_axis_1e-16_ohm_m2": 13.7}, "ground_state": {"method": "r²SCAN", "program": "dft", "energy_above_hull_meV_per_atom": 34, "magnetic_order": "none"}, "notes_on_the_results": {"notes": ["The plasma frequency is 5.89 eV in the ab plane and 5.59 along c, with a root mean square of 5.79. On their own k-mesh, these sums have 0.24 states per eV and atom at the Fermi level.", "The resistivity times λ is 12.9 × 10⁻¹⁶ Ω m² in the ab plane and 13.7 along c, with a harmonic mean of 13.1."]}, "run_times": {"this_property": ["r²SCAN single point with band energies, 2 runs (8 atoms, 400 k-points): 25 s (bands at 87 k-points) and 34 s (bands at 161 k-points) on 4 vCPUs (Intel Xeon).", "r²SCAN single point with band energies (8 atoms, 400 k-points, bands at 320 k-points): 11 s on 16 vCPUs (AMD EPYC).", "BoltzTraP2, band interpolation and Boltzmann transport, 2 runs (8 atoms, 4 bands): 13 s (161 irreducible k-points) and 16 s (87 irreducible k-points) on 4 vCPUs (Intel Xeon).", "Together these used 8.8 vCPU-minutes."]}}